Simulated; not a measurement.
{"formula": "KSn", "space_group": "I4_1/acd", "property": "relaxed structure and formation energy", "method": {"name": "r²SCAN", "program": "dft", "known_error": "On alloys and other crystals with few anions or none in our tests, it missed measured formation enthalpies by 0.05 eV per atom and volumes by 1.5% on average. Its competing phases and elements may have used any of our builds. Put on one zero, their energies agreed within 0.13 meV per atom in nine of ten, but about one magnetic run in fifty ended in another state."}, "notes": ["A learned potential took the relaxation's first steps, and DFT finished it. No distortion of lower symmetry was looked for, except any that an order of spins or orbitals brings, so the crystal may be unstable against one.", "The values with spin–orbit coupling rest on a further run, with no atom moved. All the others leave it out.", "The hull is built from a list of measured and predicted phases of these elements, in the same method. Most of those were relaxed by a learned potential and then loosely by DFT, which in a few left the potential's cell as it was.", "A label such as K1 counts that element's sites, in the structure's order.", "The formation energy is relative to bcc K and grey Sn.", "Our list of phases has no other structure of this formula, so none was compared."], "structure": {"origin_choice": 2, "cell": {"a": 11.439, "c": 18.75}, "sites": [["K", "16e", 0.1367, 0, 0.25], ["K", "16f", 0.123, 0.373, 0.125], ["Sn", "32g", 0.0656, 0.1381, 0.4307]], "relaxed_in": "r²SCAN", "before_relaxation": {"source": "a measured one from the Crystallography Open Database", "space_group": "I4_1/acd", "origin_choice": 2, "cell": {"a": 11.409, "c": 18.649}, "sites": [["K", "16e", 0.1379, 0, 0.25], ["K", "16f", 0.1216, 0.3716, 0.125], ["Sn", "32g", 0.0647, 0.1378, 0.4307]]}}, "values": {"formation_energy_eV_per_atom": -0.374, "energy_above_hull_meV_per_atom": 0, "cohesive_energy_eV_per_atom": 2.43, "band_gap_eV": 1.09, "gap_is_direct": false, "least_direct_gap_eV": 1.16, "density_g_per_cm3": 3.42, "volume_Å3_per_atom": 38.34, "magnetic_order": "none", "formation_energy_with_spin_orbit_eV_per_atom": -0.374, "band_gap_with_spin_orbit_eV": 1.08, "least_direct_gap_with_spin_orbit_eV": 1.14, "dimensions_of_bonding": 3, "is_polar": false, "nearest_neighbours_Å": {"Sn–Sn": 2.96, "K–Sn": 3.7}, "neighbours": {"K1": "8 Sn at 3.77 to 3.85 Å and 4 K (2 at 3.89 and 2 at 4.05 Å)", "K2": "6 Sn (2 at 3.70, 2 at 3.71 and 2 at 3.86 Å) and 5 K (2 at 3.89, 1 at 3.98 and 2 at 4.05 Å)", "Sn": "3 Sn (2 at 2.96 and 1 at 2.97 Å) and 7 K at 3.70 to 3.86 Å"}, "lowest_mixture_of_other_formulas": [{"formula": "KSn2", "space_group": "C2/m", "share_of_atoms": 0.536, "formation_energy_eV_per_atom": -0.248, "structure_is_from": "our own calculations"}, {"formula": "K9Sn4", "space_group": "P6_3/mmc", "share_of_atoms": 0.464, "formation_energy_eV_per_atom": -0.193, "structure_is_by_analogy": true}], "energy_above_that_mixture_meV_per_atom": -151}, "measured": ["Measured at 295 K: a = 11.409 Å and c = 18.649 Å (Grin et al., Zeitschrift für Kristallographie - New Crystal Structures 214, 453, 1999; COD 8101629). The relaxed volume is 1.1% larger. In the measured cell, the relaxed fractional coordinates put every atom within 0.03 Å of its measured place.", "Measured: volume 37.84 Å³/atom (diffraction)."], "notes_on_the_results": {"notes": ["The relaxed crystal is itself among the listed phases, one from the Materials Project, and the Materials Project or the COD lists a sample in its space group.", "No moments survive from a start with parallel spins.", "The band gap is indirect, from Γ to a point near k = (0.47, 0.47, 0). The least direct gap lies at Γ. Here k is in the reciprocal axes of the conventional cell.", "At its size, the gap in r²SCAN is typically 20 to 40% too narrow, by our tests, and can be under half the real one."]}, "run_times": {"relaxation_and_ground_state": ["The learned potential PET-MAD, first guess at the structure, which DFT may not use (32 atoms): 15 s on 4 vCPUs (AMD EPYC).", "r²SCAN single point, 2 runs (32 atoms, 2×2×2 k-mesh): 22 s and 37 s (spin-polarised) on 4 vCPUs (AMD EPYC).", "r²SCAN relaxation, 2 runs (32 atoms): 13 s (32 k-points, 2 steps) and 16 s (2×2×2 k-mesh, 5 steps) on 16 vCPUs (AMD EPYC).", "r²SCAN single point with band energies, 3 runs (32 atoms, 2×2×2 k-mesh): from 20 s (bands at 24 k-points) to 26 s (bands at 32 k-points) on 16 vCPUs (AMD EPYC), summing to 69 s.", "r²SCAN+SOC single point with band energies (32 atoms, 2×2×2 k-mesh, bands at 9 k-points): 34 s on 16 vCPUs (AMD EPYC).", "Together these used 40 vCPU-minutes."]}}